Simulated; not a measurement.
{"formula": "TbBi2O4Br", "space_group": "P4/mmm", "property": "relaxed structure and formation energy", "method": {"name": "r²SCAN", "program": "our DFT code", "known_error": "On compounds of trivalent lanthanides with 4f in the core in our tests, it missed measured volumes by 1.5% and five formation enthalpies by 0.1 eV per atom on average. Its competing phases and elements may have used any of our builds. Put on one zero, their energies agreed within 0.13 meV per atom in nine of ten, but about one magnetic run in fifty ended in another state."}, "notes": ["A learned potential took the relaxation's first steps, and DFT finished it. No distortion of lower symmetry was looked for, except any that an order of spins or orbitals brings, so the crystal may be unstable against one.", "The values with spin–orbit coupling rest on a further run, with no atom moved. All the others leave it out. In our tests on four compounds of Pb, formation energies lay 0.12 eV per atom below measured enthalpies on average without the coupling, and 0.03 below with it.", "The hull is built from a list of measured and predicted phases of these elements, in the same method. Most of those were relaxed by a learned potential and then loosely by DFT, which in a few left the potential's cell as it was.", "Our list of phases has no other structure of this formula, so none was compared.", "Tb is calculated as trivalent, with its 4f electrons held in the core, so their moment and levels are left out. Its PAW file is pslibrary's, regenerated with an added f projector that was set by agreement with VASP.", "Holding 4f in the core leaves false steps in formation energy from one lanthanide to the next. In our tests against measurement, and relative to La₂O₃, the sesquioxides in plain r²SCAN are bound too weakly by 0.4 eV for each Pr, 0.25 for Nd and 0.1 for Sm, and too strongly by up to 0.1 for Tb to Er and 0.2 for Tm. Gd's and Lu's, with 4f in the valence, are 0.15 and 0.2 too weak on that scale. The steps are smaller in alloys. The energy above the hull mostly cancels these steps. A frozen 4f shell overstates the lanthanides' contraction. In our r²SCAN tests against measured cells, insulators' volumes were typically 2% too large with Pr or Nd and 1 to 2% too small with Dy to Tm, against 0.5% too large with Y, La or Lu. Tb's filled 4f level can really lie above the anions' bands, and narrow the gap greatly. Tb₂O₃'s measured optical gap is 3.8 eV (quoted by Gillen et al., arXiv:1208.0503), while in our test HSE06 gave 5.1 with Tb's 4f shell frozen.", "The gap in r²SCAN is typically 20 to 30% too narrow, by our tests.", "With spin–orbit coupling a gap in r²SCAN is usually too narrow, so it needn't be nearer the real one than the gap without.", "Its values with spin–orbit coupling are our DFT code's without it, plus the changes that VASP finds in r²SCAN, since our DFT code can't add it with our PAW files that hold 4f electrons in the core."], "structure": {"cell": {"a": 3.886, "c": 9.265}, "sites": [["Tb", "1a", 0, 0, 0], ["Bi", "2h", 0.5, 0.5, 0.2683], ["O", "4i", 0, 0.5, 0.1497], ["Br", "1b", 0, 0, 0.5]], "relaxed_in": "r²SCAN", "before_relaxation": {"source": "a measured one from the Crystallography Open Database", "space_group": "P4/mmm", "cell": {"a": 3.883, "c": 9.163}, "sites": [["Tb", "1a", 0, 0, 0], ["Bi", "2h", 0.5, 0.5, 0.2729], ["O", "4i", 0, 0.5, 0.154], ["Br", "1b", 0, 0, 0.5]]}}, "values": {"formation_energy_eV_per_atom": -2.182, "energy_above_hull_meV_per_atom": 0, "band_gap_eV": 1.79, "gap_is_direct": false, "least_direct_gap_eV": 2.23, "density_g_per_cm3": 8.55, "volume_Å3_per_atom": 17.49, "magnetic_order_without_4f_moments": "none", "formation_energy_with_spin_orbit_eV_per_atom": -2.089, "band_gap_with_spin_orbit_eV": 1.61, "least_direct_gap_with_spin_orbit_eV": 2.07, "dimensions_of_bonding": 3, "is_polar": false, "nearest_neighbours_Å": {"Bi–O": 2.23, "Tb–O": 2.39, "Bi–Br": 3.49}, "neighbours": {"Tb": "8 O at 2.39 Å [TbO₈ cube]", "Bi": "4 O at 2.23 Å and 4 Br at 3.49 Å", "O": "2 Bi at 2.23 Å and 2 Tb at 2.39 Å", "Br": "8 Bi at 3.49 Å"}, "shortest_distances_of_other_pairs_Å": {"Tb–Bi": 3.71, "Tb–Tb": 3.89, "Bi–Bi": 3.89}, "lowest_mixture_of_other_formulas": [{"formula": "Bi4O5Br2", "space_group": "P2_1", "share_of_atoms": 0.688, "formation_energy_eV_per_atom": -1.297, "structure_is_from": "the Materials Project"}, {"formula": "Tb2O3", "space_group": "Ia-3", "share_of_atoms": 0.312, "formation_energy_eV_per_atom": -3.871, "structure_is_from": "the Materials Project"}], "energy_above_that_mixture_meV_per_atom": -80}, "measured": ["Measured at an unlisted temperature: a = 3.883 Å and c = 9.163 Å (Schmidt et al., Zeitschrift für anorganische und allgemeine Chemie 626, 125, 2000; COD 1526518). The relaxed volume is 1.3% larger. In the measured cell, the relaxed fractional coordinates put every atom within 0.05 Å of its measured place.", "Measured: volume 17.27 Å³/atom (diffraction)."], "notes_on_the_results": {"notes": ["Through its 8 O, Tb shares edges with 4 Tb and 8 Bi. Through its 4 O and 4 Br, Bi shares faces with 5 Bi, edges with 4 Tb and 4 Bi, and corners with 8 Bi.", "The formation energy is relative to hcp Tb (taken without spin, though weak 5d moments would lower that metal by about 20 meV per atom in r²SCAN with 4f frozen), rhombohedral Bi, O₂ molecules and solid Br₂.", "The relaxed crystal is itself among the listed phases, one from the Materials Project, and the Materials Project or the COD lists a sample in its space group.", "No moments survive from a start with parallel spins.", "The band gap is indirect, from R to Γ. The least direct gap lies at Γ.", "In VASP's r²SCAN, the gap with spin–orbit coupling is 1.60 eV, against 1.77 eV without it. Its band edges weren't searched for again with spin–orbit coupling, so its gap with that may be too wide."]}, "run_times": {"relaxation_and_ground_state": ["Our DFT code, r²SCAN single point (8 atoms, 72 k-points, spin-polarised): 8 s on 4 vCPUs (AMD EPYC).", "Our DFT code, r²SCAN relaxation, 2 runs (8 atoms): 10 s (256 k-points, 2 steps) and 12 s (72 k-points, 6 steps) on 4 vCPUs (AMD EPYC).", "Our DFT code, r²SCAN single point with band energies, 2 runs (8 atoms, 72 k-points): 6 s (bands at 14 k-points) and 10 s (bands at 63 k-points) on 4 vCPUs (AMD EPYC)."]}}